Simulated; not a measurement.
{"formula": "C10H12Cl6FeO8Ru2", "space_group": "P2_1/c", "property": "magnetic ground state among collinear orders", "method": {"name": "r²SCAN+U+rVV10 (U = 2.5 eV on Fe)", "program": "dft", "known_error": "On oxides and halides with a U in our tests, it told rightly whether a magnet has a net moment or is an antiferromagnet in 158 of 184, missed measured ordered moments by 0.3 μB on average, and gave an order to 10 of 11 that really have none. Its competing phases and elements may have used any of our builds. Put on one zero, their energies agreed within 0.13 meV per atom in nine of ten, but about one magnetic run in fifty ended in another state."}, "notes": ["The moments are spins alone, and a site's is that within a sphere whose radius is about 0.4 of its atom's shortest bond.", "This is the lowest state found from seven collinear starts.", "In our tests on oxides, the gap in r²SCAN with a U missed measured ones by 0.5 eV on average, and was about as often too wide as too narrow."], "caution": "Some of these results are doubtful; see the notes after them.", "structure": {"cell": {"a": 9.032, "b": 10.912, "c": 10.844, "beta": 95.21}, "sites": [["Fe", "2a", 0, 0, 0], ["Ru", "4e", 0.3288, 0.1114, 0.1943], ["H", "4e", 0.04, 0.1907, 0.4959], ["H", "4e", 0.0699, 0.7242, 0.8802], ["H", "4e", 0.1525, 0.5329, 0.9929], ["H", "4e", 0.2015, 0.6607, 0.5788], ["H", "4e", 0.1879, 0.6172, 0.1315], ["H", "4e", 0.2943, 0.6447, 0.0033], ["C", "4e", 0.0711, 0.7156, 0.9806], ["C", "4e", 0.1841, 0.6227, 0.0308], ["C", "4e", 0.2733, 0.2218, 0.6913], ["C", "4e", 0.3858, 0.1163, 0.3652], ["C", "4e", 0.4748, 0.6441, 0.3435], ["O", "4e", 0.1016, 0.6652, 0.5352], ["O", "4e", 0.2367, 0.1222, 0.6863], ["O", "4e", 0.3563, 0.6597, 0.3669], ["O", "4e", 0.4211, 0.1195, 0.4687], ["Cl", "4e", 0.0732, 0.0548, 0.227], ["Cl", "4e", 0.2455, 0.1004, 0.9749], ["Cl", "4e", 0.3936, 0.6051, 0.69]], "relaxed_in": "r²SCAN+U+rVV10 (U = 2.5 eV on Fe)", "starting_structure": "a measured one from the Crystallography Open Database"}, "values": {"magnetic_order": "ferromagnetic", "kind_of_order_is_decided_in_this_method": false, "net_moment_μB_per_formula_unit": 4.0, "magnetisation_T": 0.088, "site_moments_μB": {"Fe": 3.42}}, "ground_state": {"method": "r²SCAN+U+rVV10", "program": "dft", "energy_above_hull_meV_per_atom": 113}, "notes_on_the_results": {"notes": ["The magnetic order is undecided, since the lowest states are too close to rank with confidence. One of them has opposed spins and no net moment, and the values are for another. The spins lie 7.7 Å or more apart and hardly couple, so they would be paramagnetic at all but the lowest temperatures.", "The electrons with a U may settle in several states, and this is the lowest that a search found in this cell. A run that starts from free atoms' orbitals, with high parallel spins, ends instead in another insulating state. That lies 3 meV per atom above the lowest state that a search of the orbitals finds, with both on a starting guess that a learned potential had relaxed and DFT hadn't."]}}